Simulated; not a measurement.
{"series": "cyclo[BBB]* → BBB*, on the clean faces of conductors", "what_changes": "the face", "about": "These values are gathered from the members' own records, and the series may have further members that aren't given here. A pair of members is compared in the methods that have both. The methods disagree on it if two put it in opposite orders, each by more than any stated margin, and it's otherwise too close to tell if one is within that margin. Signs are counted likewise. A percentage is null where the mean size is within the margin. Agreement between methods doesn't show that they're right.", "quantities": [{"quantity": "the reaction's energy, in eV", "methods_and_checks": ["Plane-wave PAW DFT. rev-vdW-DF2 made the structures and vibrations, from starts that learned potentials proposed, and r²SCAN+rVV10, optB88-vdW and RPBE are single points on those structures. optB88-vdW is close kin to rev-vdW-DF2, so their agreement shows little, and RPBE has no dispersion, so it binds large fragments too weakly. A star marks what is adsorbed. Each fragment is alone in its cell on a clean face, where a film that grows is crowded and rough. Energies are electronic, with no zero-point energy unless they say so. Against 9 binding energies of H, O and small molecules on Ru, Rh and Ir, derived from measurements, the mean absolute error was 0.33 eV (29% of the mean size) in rev-vdW-DF2, 0.49 (43%) in r²SCAN+rVV10, 0.33 (29%) in optB88-vdW and 0.29 (25%) in RPBE. In rev-vdW-DF2, all of them were too strong. RPBE's error is mostly that of NH₃ and two alkanes, which it binds too weakly or not at all. In rev-vdW-DF2, 7 differences between them of over 0.2 eV (0.61 on average) were 25% off, and 100% had the right sign. So rev-vdW-DF2 missed our pass mark (0.2 eV and 25%, with differences under 50% off and 85% right in sign). Trends between faces are barely tested. No measured case had a halogen, a precursor or a large ligand, or was on Mo or a compound. No measured case had B, Si, P, a bare cluster or a C–C scission, and the error in an energy of formation grows with each atom."], "members": [{"member": "Ir(211)", "rev-vdW-DF2": -0.7, "r²SCAN+rVV10": -0.78, "optB88-vdW": -0.73, "RPBE": -0.67}, {"member": "Mo(110)", "rev-vdW-DF2": -0.93, "r²SCAN+rVV10": -0.98, "optB88-vdW": -0.92, "RPBE": -0.91}, {"member": "Mo(321)", "rev-vdW-DF2": -0.25, "r²SCAN+rVV10": -0.3, "optB88-vdW": -0.22, "RPBE": -0.27}, {"member": "Rh(111)", "rev-vdW-DF2": -0.93, "r²SCAN+rVV10": -0.99, "optB88-vdW": -0.94, "RPBE": -0.88}, {"member": "Rh(211)", "note": "BBB* moves an atom of the slab by 1.37 Å, so it doesn't simply lie on the face as that was cut.", "rev-vdW-DF2": -0.82, "r²SCAN+rVV10": -0.85, "optB88-vdW": -0.83, "RPBE": -1.11}, {"member": "Ru(0001)", "rev-vdW-DF2": -0.88, "r²SCAN+rVV10": -0.93, "optB88-vdW": -0.9, "RPBE": -0.86}, {"member": "Ru(10-15)", "rev-vdW-DF2": -0.58, "r²SCAN+rVV10": -0.53, "optB88-vdW": -0.58, "RPBE": -0.73}], "agreement": {"margin": 0.05, "all methods but RPBE": {"on_each_member's_sign": {"agree": 7, "disagree": 0}, "on_each_pair's_order": {"agree": 18, "disagree": 0, "too_close_to_tell": 3}}, "all methods": {"on_each_member's_sign": {"agree": 7, "disagree": 0}, "on_each_pair's_order": {"agree": 14, "disagree": 4, "too_close_to_tell": 3}}, "r²SCAN+rVV10 against rev-vdW-DF2": {"on_each_member's_sign": {"agree": 7, "disagree": 0}, "on_each_pair's_order": {"agree": 18, "disagree": 0, "too_close_to_tell": 3}, "mean_difference": -0.0386, "mean_absolute_difference_as_percent_of_the_mean_size": 7.3, "mean_absolute_difference_in_changes_between_members_as_percent_of_their_mean_size": 15.4}, "optB88-vdW against rev-vdW-DF2": {"on_each_member's_sign": {"agree": 7, "disagree": 0}, "on_each_pair's_order": {"agree": 18, "disagree": 0, "too_close_to_tell": 3}, "mean_difference": -0.00429, "mean_absolute_difference_as_percent_of_the_mean_size": 2.2, "mean_absolute_difference_in_changes_between_members_as_percent_of_their_mean_size": 8.6}, "RPBE against rev-vdW-DF2": {"on_each_member's_sign": {"agree": 7, "disagree": 0}, "on_each_pair's_order": {"agree": 14, "disagree": 4, "too_close_to_tell": 3}, "mean_difference": -0.0486, "mean_absolute_difference_as_percent_of_the_mean_size": 11.4, "mean_absolute_difference_in_changes_between_members_as_percent_of_their_mean_size": 48.6}}}, {"quantity": "the barrier, as the rise from the reactants to the highest of them, the top and the products, in eV", "methods_and_checks": ["Plane-wave PAW DFT. rev-vdW-DF2 made the structures and vibrations, from starts that learned potentials proposed, and r²SCAN+rVV10, optB88-vdW and RPBE are single points on those structures. optB88-vdW is close kin to rev-vdW-DF2, so their agreement shows little, and RPBE has no dispersion, so it binds large fragments too weakly. A star marks what is adsorbed. Each fragment is alone in its cell on a clean face, where a film that grows is crowded and rough. Energies are electronic, with no zero-point energy unless they say so. Against 15 barriers of small molecules on Ru, Rh, Ir and NiAl, derived from measurements (three are those of functionals that match molecular beams, one of them RPBE), the mean absolute error was 0.41 eV (46% of the mean size) in rev-vdW-DF2, 0.50 (55%) in r²SCAN+rVV10, 0.35 (39%) in optB88-vdW and 0.16 (18%) in RPBE. On average rev-vdW-DF2 put the 7 from the gas 0.56 eV (77%) too low, the 5 splittings on the surface 0.29 eV (31%) too low and the 3 recombinations 0.28 eV (22%) too high. In rev-vdW-DF2, 29 differences between them of over 0.2 eV (0.87 on average) were 58% off, and 86% had the right sign. So rev-vdW-DF2 missed our pass mark (0.2 eV and 25%, with differences under 50% off and 85% right in sign). RPBE met it. Trends between faces are barely tested. No measured case had a halogen, a precursor or a large ligand, or was on Mo or a silicide. No measured case had B, Si, P, a bare cluster or a C–C scission, and the error in an energy of formation grows with each atom."], "members": [{"member": "Ir(211)", "note": "On the lowest proposed path DFT found no saddle, and its start relaxed straight to the products.", "rev-vdW-DF2": 0.0, "r²SCAN+rVV10": 0.0, "optB88-vdW": 0.0, "RPBE": 0.0}, {"member": "Mo(110)", "rev-vdW-DF2": 0.09, "r²SCAN+rVV10": 0.11, "optB88-vdW": 0.09, "RPBE": 0.09}, {"member": "Mo(321)", "rev-vdW-DF2": 0.18, "r²SCAN+rVV10": 0.13, "optB88-vdW": 0.2, "RPBE": 0.15}, {"member": "Rh(111)", "note": "On a rigid slab the saddle has no imaginary mode, so its lowest one is left out of the rates.", "rev-vdW-DF2": 0.0, "r²SCAN+rVV10": 0.0, "optB88-vdW": 0.0, "RPBE": 0.0}, {"member": "Rh(211)", "note": "BBB* moves an atom of the slab by 1.37 Å, so it doesn't simply lie on the face as that was cut. On a rigid slab the saddle has no imaginary mode, so its lowest one is left out of the rates. ", "rev-vdW-DF2": 0.06, "r²SCAN+rVV10": 0.1, "optB88-vdW": 0.05, "RPBE": 0.07}, {"member": "Ru(0001)", "rev-vdW-DF2": 0.11, "r²SCAN+rVV10": 0.14, "optB88-vdW": 0.1, "RPBE": 0.1}, {"member": "Ru(10-15)", "rev-vdW-DF2": 0.24, "r²SCAN+rVV10": 0.28, "optB88-vdW": 0.26, "RPBE": 0.25}], "agreement": {"margin": 0.05, "all methods but RPBE": {"on_each_member's_sign": {"agree": 4, "disagree": 0, "too_close_to_tell": 3}, "on_each_pair's_order": {"agree": 12, "disagree": 0, "too_close_to_tell": 9}}, "all methods": {"on_each_member's_sign": {"agree": 4, "disagree": 0, "too_close_to_tell": 3}, "on_each_pair's_order": {"agree": 12, "disagree": 0, "too_close_to_tell": 9}}, "r²SCAN+rVV10 against rev-vdW-DF2": {"on_each_member's_sign": {"agree": 5, "disagree": 0, "too_close_to_tell": 2}, "on_each_pair's_order": {"agree": 14, "disagree": 0, "too_close_to_tell": 7}, "mean_difference": 0.0114, "mean_absolute_difference_as_percent_of_the_mean_size": 26.5, "mean_absolute_difference_in_changes_between_members_as_percent_of_their_mean_size": 33.6}, "optB88-vdW against rev-vdW-DF2": {"on_each_member's_sign": {"agree": 4, "disagree": 0, "too_close_to_tell": 3}, "on_each_pair's_order": {"agree": 15, "disagree": 0, "too_close_to_tell": 6}, "mean_difference": 0.00286, "mean_absolute_difference_as_percent_of_the_mean_size": 8.8, "mean_absolute_difference_in_changes_between_members_as_percent_of_their_mean_size": 13.3}, "RPBE against rev-vdW-DF2": {"on_each_member's_sign": {"agree": 5, "disagree": 0, "too_close_to_tell": 2}, "on_each_pair's_order": {"agree": 16, "disagree": 0, "too_close_to_tell": 5}, "mean_difference": -0.00286, "mean_absolute_difference_as_percent_of_the_mean_size": 8.8, "mean_absolute_difference_in_changes_between_members_as_percent_of_their_mean_size": 14.2}}}]}